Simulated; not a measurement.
{"property": "hyperfine couplings of a paramagnetic defect, as ESR and ENDOR would see them", "host": "bixbyite In₂O₃", "formula": "In2O3", "defect": "Zr on a site of In next to an interstitial O", "symbol": "Zr_In–O_i", "charge": 0, "spin_S": "1/2", "lies_on": "site 2 of In's 2 kinds (6 O at a mean 2.19 Å in the crystal)", "method": "Every coupling is calculated by DFT, and not measured, in the plane-wave PAW program VASP 6.6.1 (a patched build), with the tensors as in Szász, Hornos, Marsman and Gali (Phys. Rev. B 88, 075202). Each is under its method's name: the screened hybrid HSE06; DD-PBE0, an unscreened hybrid with a share of 1/ε∞ = 0.232 of exact exchange (with ε∞ from r²SCAN in our DFT code); the meta-GGA r²SCAN; or the GGA PBEsol. With less exact exchange a trapped carrier tends to spread further. The cell has 160 sites, on r²SCAN's lattice from our DFT code, with the Γ point alone, a cutoff of 400 eV and the PAW files In_d, O and Zr_sv_GW. The starting structure and the spin came from an earlier search over sites, shapes and spins, in r²SCAN and HSE06 in our DFT code. HSE06 relaxed it at that spin, aiming at forces under 0.05 eV/Å. Each method was then made self-consistent at that one structure and spin, from HSE06's orbitals. The contact term includes VASP's perturbative term for the core's polarisation at O, which VASP finds with a GGA's potential in every method. It leaves out the frozen core's polarisation at In and Zr. The calculation is scalar-relativistic, with no spin–orbit coupling, and so has no g shift and no orbital term. It has no vibrations either. Nuclear spins, moments and abundances are from EasySpin's table, after Stone (IAEA INDC(NDS)-0658 and 0650).", "lab_check": "For nuclei other than transition-metal guests' own, the method passed its check against 73 measured couplings of 45 centres: HSE06's median error in a coupling's size was 7%, with 65 within 30%. DD-PBE0's was 7%, r²SCAN's 10% and PBEsol's 19%. HSE06's median error in 16 measured quadrupole couplings' sizes was 8%, and 58 of 71 centres had the point group of their source's model. Signs weren't checked, and many of the measured values were read from abstracts or from others' tables. Another 8 measured centres have no finished calculation.", "known_error": "In tests in HSE06 on a few centres, the largest coupling of the atom with the most spin changed by up to 7% in a cell twice as large (5 centres, in SiC, AlN, Si₃N₄ and HfO₂), by up to 3% with a higher cutoff and finer grids (9 centres), and by under 1% when relaxed further (10). In the first two of those tests, weaker couplings changed by up to 11% and 6%. All of those were at the Γ point. For five more centres in smaller cells of InGaZnO₄, In₂O₃ and ZnO, three of them at a mean-value point, the higher cutoff and finer grids changed none by over 4%. In narrower gaps the spin reaches further, and the errors are larger: for Se⁺ in Si, in PBEsol, 512 sites on a mesh changed the nearest Si's coupling by about 20%, and a weaker one by over a factor of two. Each PAW file was tested on a few small radicals or free ions, against all-electron X2C in PySCF in the same functional, with the coupling's operator by our own code. Each isotope below has VASP's error in a for the worst test with s-like spin, and for the worst with pure p or d spin, whose a comes from polarisation alone, where there was such a test. Those errors are percentages of the all-electron HSE06 value, and a positive one lies on the side away from zero. With p or d spin, much of r²SCAN's and PBEsol's difference from HSE06 in a is this error in the core's treatment, so b and the atoms' spins compare the functionals more fairly. The field gradients weren't tested in that way. Quadrupole couplings of B, Zn, Ga, Ge and In may be somewhat off. Searching 61 defects again, with three times the random moves, found a lower state at 7 of their 183 stable charges (4%).", "definitions": "Couplings are for H = S·A·I, with the state's whole spin S, and include the sign of the isotope's magnetic moment. The isotropic part a is the contact term. The axial part b is half of the dipolar principal value of largest size, so an axial tensor has a + 2b along its axis and a − b across it. At g = 2, 28.0 MHz splits a line by 1 mT. Vzz is the electric field gradient's principal value of largest size, and η is |Vxx − Vyy|/|Vzz|. In the methods other than HSE06, b and Vzz are from the principal values whose axes lie nearest to HSE06's. An atom's spin is the net spin, in electrons, of all the space that is nearer to it than to any other atom, so a vacancy's is shared among its neighbours. The parts by angular momentum are those within its PAW sphere, which misses much of a diffuse orbital and can take in some of a neighbour's. Places are in Å from the defect's middle. They and the axes are in the Cartesian frame of the primitive cell below. A small v is a vacancy.", "notes": ["In the search this charge was never the lowest, at any Fermi level in the gap, so it would be seen only out of equilibrium, as after light or irradiation.", "A small a of Zr is rough, and wasn't used in finding the point group. The couplings were calculated with VASP's fine grid doubled. "], "structure_in_HSE06": {"in_words": "One O lies between the sites, with 1 Zr at 2.01 Å, 3 O at 2.09 to 2.53 Å and 2 In at 2.10 to 2.59 Å. One Zr lies on a 6-fold site of In, with 7 O at 2.01 to 2.23 Å. Those two atoms are 2.01 Å apart. Of the host's other atoms, these have drawn apart: In–O from 2.21 to 2.90 Å.", "atoms_as_element_x_y_z_spin": ["O -0.15 0.63 -0.77 0.57", "Zr 0.15 -0.63 0.77 -0.02", "O 1.66 0.70 0.27 0.39", "In 0.48 2.34 -1.82 -0.01", "O -0.86 0.89 1.84 0.00", "O -1.41 -1.50 -0.47 0.02", "O -0.97 -1.82 2.22 0.00", "O 1.38 -1.86 -0.58 0.00", "O 1.73 -1.38 2.14 0.00", "O -1.01 1.39 -3.03 0.02", "In -2.23 -0.22 -2.05 0.00", "O -1.00 3.33 -0.63 0.00", "O 1.81 0.89 -2.86 0.00"]}, "spin_on_all_atoms_by_element": {"HSE06": {"In": -0.01, "O": 1.03, "Zr": -0.02}, "DD-PBE0": {"In": -0.01, "O": 1.03, "Zr": -0.02}, "r²SCAN": {"In": -0.01, "O": 1.03, "Zr": -0.02}, "PBEsol": {"In": 0.0, "O": 1.01, "Zr": -0.02}}, "isotopes": {"¹⁷O": {"I": "5/2", "γ/2π_MHz/T": -5.774, "Q_barn": -0.0256, "natural_abundance_percent": 0.038, "tests_on_radicals": {"with s-like spin": {"all_electron_a_in_HSE06_MHz": -275, "VASP's_error_percent": {"HSE06": 3, "r²SCAN": 15, "PBEsol": 6}}, "with pure p spin": {"all_electron_a_in_HSE06_MHz": -58.8, "VASP's_error_percent": {"HSE06": 5, "r²SCAN": 69, "PBEsol": 19}}, "VASP's_error_in_b_in_HSE06_percent": 2}}, "⁹¹Zr": {"I": "5/2", "γ/2π_MHz/T": -3.975, "Q_barn": -0.176, "natural_abundance_percent": 11.22, "tests_on_radicals": {"with pure d spin": {"all_electron_a_in_HSE06_MHz": 241, "VASP's_error_percent": {"HSE06": 16, "r²SCAN": 58}}, "with s-like spin": {"all_electron_a_in_HSE06_MHz": -255, "VASP's_error_percent": {"HSE06": -12, "r²SCAN": -9, "PBEsol": -10}}, "VASP's_error_in_b_in_HSE06_percent": 0}}, "¹¹⁵In": {"I": "9/2", "γ/2π_MHz/T": 9.386, "Q_barn": 0.77, "natural_abundance_percent": 95.71, "tests_on_radicals": {"with s-like spin": {"all_electron_a_in_HSE06_MHz": 3007, "VASP's_error_percent": {"HSE06": -3, "r²SCAN": 0, "PBEsol": 1}}, "with pure p spin": {"all_electron_a_in_HSE06_MHz": -489, "VASP's_error_percent": {"HSE06": -3, "r²SCAN": 2, "PBEsol": -2}}, "VASP's_error_in_b_in_HSE06_percent": 0}}}, "about_the_shells": "No symmetry was imposed on the runs. The approximate point group has those of the crystal's operations that keep the nearby atoms within 0.07 Å (0.2 Å in a flexible network, if its bonds match), and the main spins and their couplings within 15%, in HSE06 or on a mesh if one was run. Spins and tensors are averaged over it, since the supercell and its k-point often have less symmetry than the defect. Where they split like nuclei by more than that, the group found is too low. A shell is the nuclei of one element that lie about as far from the defect's middle and whose principal values match within about 5% of the largest, by symmetry or by chance. Its values are their mean, and its place, neighbours and axis are those of one of them. Only the defect's own atoms, those with the most spin and the most strongly coupled are given, and none that lies nearly as close to the defect's image in the next cell. The values are for one frozen structure, whose spin can be gathered on fewer atoms than ESR finds. A real centre that hops or tunnels between like distortions shows their average, and one on another of the host's sites may differ.", "approximate_point_group": "C1", "shells": [{"nucleus": "¹⁷O", "count": 1, "role": "the defect's own and the one with the most spin in HSE06", "place_Å": "-0.15 0.63 -0.77", "neighbours": "1 Zr at 2.01 Å, 1 O at 2.09 Å and 1 In at 2.10 Å", "spin_on_each_atom": {"HSE06": 0.573, "DD-PBE0": 0.57, "r²SCAN": 0.545, "PBEsol": 0.499}, "spin_in_its_sphere_in_HSE06": {"s": 0.01, "p": 0.491}, "isotropic_a_MHz": {"HSE06": -48.0, "DD-PBE0": -45.9, "r²SCAN": -79.6, "PBEsol": -32.2}, "core's_part_of_a_in_HSE06_MHz": 80.3, "axial_b_MHz": {"HSE06": -92.0, "DD-PBE0": -91.5, "r²SCAN": -87.9, "PBEsol": -78.0}, "principal_values_in_HSE06_MHz": [-232, 44.2, 43.8], "axis_of_b_in_HSE06": "0.88 0.20 0.42", "quadrupole_coupling_eQVzz/h_MHz": {"HSE06": -9.41, "DD-PBE0": -9.34, "r²SCAN": -8.72, "PBEsol": -7.64}, "η_in_HSE06": 0.49}, {"nucleus": "⁹¹Zr", "count": 1, "role": "the defect's own", "place_Å": "0.15 -0.63 0.77", "from_the_nearest_atom_with_the_most_spin_Å": 2.01, "neighbours": "7 O at 2.01 to 2.23 Å", "spin_on_each_atom": {"HSE06": -0.022, "DD-PBE0": -0.021, "r²SCAN": -0.02, "PBEsol": -0.017}, "spin_in_its_sphere_in_HSE06": {"s": -0.003, "p": -0.001, "d": -0.017}, "isotropic_a_MHz": {"HSE06": 12.6, "DD-PBE0": 11.7, "r²SCAN": 11.8, "PBEsol": 9.12}, "axial_b_MHz": {"HSE06": 0.56, "DD-PBE0": 0.55, "r²SCAN": 0.59, "PBEsol": 0.49}, "principal_values_in_HSE06_MHz": [13.7, 12.2, 11.8], "axis_of_b_in_HSE06": "0.87 0.48 -0.10", "quadrupole_coupling_eQVzz/h_MHz": {"HSE06": 41.7, "DD-PBE0": 41.7, "r²SCAN": 41.8, "PBEsol": 42.1}, "η_in_HSE06": 0.63}, {"nucleus": "¹⁷O", "count": 1, "place_Å": "1.66 0.70 0.27", "from_the_nearest_atom_with_the_most_spin_Å": 2.09, "neighbours": "1 Zr at 2.08 Å, 1 O at 2.09 Å and 2 In at 2.09 to 2.19 Å", "spin_on_each_atom": {"HSE06": 0.394, "DD-PBE0": 0.394, "r²SCAN": 0.394, "PBEsol": 0.394}, "spin_in_its_sphere_in_HSE06": {"s": 0.012, "p": 0.343}, "isotropic_a_MHz": {"HSE06": -78.1, "DD-PBE0": -75.8, "r²SCAN": -91.6, "PBEsol": -53.6}, "core's_part_of_a_in_HSE06_MHz": 56.7, "axial_b_MHz": {"HSE06": -65.2, "DD-PBE0": -65.2, "r²SCAN": -64.7, "PBEsol": -62.2}, "principal_values_in_HSE06_MHz": [-208, -13.2, -12.7], "axis_of_b_in_HSE06": "0.78 -0.23 0.58", "quadrupole_coupling_eQVzz/h_MHz": {"HSE06": -3.9, "DD-PBE0": -3.91, "r²SCAN": -3.8, "PBEsol": -3.7}, "η_in_HSE06": 0.21}, {"nucleus": "¹¹⁵In", "count": 1, "place_Å": "-2.23 -0.22 -2.05", "from_the_nearest_atom_with_the_most_spin_Å": 2.59, "neighbours": "6 O at 2.12 to 2.27 Å", "spin_on_each_atom": {"HSE06": 0.002, "DD-PBE0": 0.002, "r²SCAN": 0.002, "PBEsol": 0.004}, "spin_in_its_sphere_in_HSE06": {"s": -0.003, "p": -0.001, "d": 0.003}, "isotropic_a_MHz": {"HSE06": -82.3, "DD-PBE0": -80.8, "r²SCAN": -81.5, "PBEsol": -49.2}, "axial_b_MHz": {"HSE06": 2.62, "DD-PBE0": 2.65, "r²SCAN": 2.42, "PBEsol": 2.96}, "principal_values_in_HSE06_MHz": [-85.2, -84.6, -77.0], "axis_of_b_in_HSE06": "0.77 0.28 0.57", "quadrupole_coupling_eQVzz/h_MHz": {"HSE06": 157, "DD-PBE0": 157, "r²SCAN": 150, "PBEsol": 148}, "η_in_HSE06": 0.98}, {"nucleus": "¹¹⁵In", "count": 1, "place_Å": "0.48 2.34 -1.82", "from_the_nearest_atom_with_the_most_spin_Å": 2.1, "neighbours": "6 O at 2.10 to 2.23 Å", "spin_on_each_atom": {"HSE06": -0.006, "DD-PBE0": -0.006, "r²SCAN": -0.005, "PBEsol": -0.003}, "spin_in_its_sphere_in_HSE06": {"s": -0.003, "p": -0.004}, "isotropic_a_MHz": {"HSE06": -67.4, "DD-PBE0": -64.9, "r²SCAN": -59.7, "PBEsol": -49.6}, "axial_b_MHz": {"HSE06": -1.79, "DD-PBE0": -1.72, "r²SCAN": -1.38, "PBEsol": -0.83}, "principal_values_in_HSE06_MHz": [-71.0, -65.9, -65.3], "axis_of_b_in_HSE06": "0.34 -0.55 0.76", "quadrupole_coupling_eQVzz/h_MHz": {"HSE06": 188, "DD-PBE0": 188, "r²SCAN": 179, "PBEsol": 183}, "η_in_HSE06": 0.33}, {"nucleus": "¹¹⁵In", "count": 1, "place_Å": "2.77 -0.26 -1.36", "from_the_nearest_atom_with_the_most_spin_Å": 3.11, "neighbours": "6 O at 2.13 to 2.27 Å", "spin_on_each_atom": {"HSE06": -0.003, "DD-PBE0": -0.003, "r²SCAN": -0.003, "PBEsol": -0.002}, "spin_in_its_sphere_in_HSE06": {"s": -0.002, "p": -0.002}, "isotropic_a_MHz": {"HSE06": -46.4, "DD-PBE0": -45.4, "r²SCAN": -50.0, "PBEsol": -49.2}, "axial_b_MHz": {"HSE06": -1.28, "DD-PBE0": -1.24, "r²SCAN": -1.35, "PBEsol": -1.07}, "principal_values_in_HSE06_MHz": [-49.0, -45.4, -44.9], "axis_of_b_in_HSE06": "-0.54 0.44 0.72", "quadrupole_coupling_eQVzz/h_MHz": {"HSE06": 168, "DD-PBE0": 168, "r²SCAN": 161, "PBEsol": 162}, "η_in_HSE06": 0.08}, {"nucleus": "¹¹⁵In", "count": 1, "place_Å": "2.84 2.33 0.84", "from_the_nearest_atom_with_the_most_spin_Å": 3.8, "neighbours": "6 O at 2.09 to 2.22 Å", "spin_on_each_atom": {"HSE06": 0.001, "DD-PBE0": 0.001, "r²SCAN": 0.001, "PBEsol": 0.002}, "spin_in_its_sphere_in_HSE06": {"s": -0.002, "d": 0.002}, "isotropic_a_MHz": {"HSE06": -42.7, "DD-PBE0": -41.1, "r²SCAN": -48.4, "PBEsol": -37.2}, "axial_b_MHz": {"HSE06": 3.02, "DD-PBE0": 3.08, "r²SCAN": 2.86, "PBEsol": 3.35}, "principal_values_in_HSE06_MHz": [-45.7, -45.6, -36.6], "axis_of_b_in_HSE06": "0.31 0.95 0.02", "quadrupole_coupling_eQVzz/h_MHz": {"HSE06": 148, "DD-PBE0": 147, "r²SCAN": 139, "PBEsol": 141}, "η_in_HSE06": 0.79}, {"nucleus": "¹⁷O", "count": 1, "place_Å": "-1.41 -1.50 -0.47", "from_the_nearest_atom_with_the_most_spin_Å": 2.49, "neighbours": "3 In at 2.11 to 2.23 Å and 1 Zr at 2.18 Å", "spin_on_each_atom": {"HSE06": 0.022, "DD-PBE0": 0.023, "r²SCAN": 0.027, "PBEsol": 0.032}, "spin_in_its_sphere_in_HSE06": {"s": 0.001, "p": 0.021}, "isotropic_a_MHz": {"HSE06": -6.95, "DD-PBE0": -6.92, "r²SCAN": -8.34, "PBEsol": -7.35}, "core's_part_of_a_in_HSE06_MHz": 3.47, "axial_b_MHz": {"HSE06": -4.39, "DD-PBE0": -4.43, "r²SCAN": -5.14, "PBEsol": -5.61}, "principal_values_in_HSE06_MHz": [-15.7, -2.69, -2.43], "axis_of_b_in_HSE06": "0.20 0.96 -0.19", "quadrupole_coupling_eQVzz/h_MHz": {"HSE06": -1.02, "DD-PBE0": -1.01, "r²SCAN": -0.89, "PBEsol": -1.03}, "η_in_HSE06": 0.93}], "agreement_between_methods": {"about": "Each is against HSE06. The overlap is 1 − Σ|s − s′|/Σ(|s| + |s′|) over all atoms, and is 1 where their spins are the same. The counts and the mean are over the shells above that have a principal value of 5 MHz or more in HSE06, and the mean is of the changes' sizes, in the principal value whose axis lies nearest to that of HSE06's largest. DD-PBE0 has nearly HSE06's share of exact exchange in this host, so their agreement is little test.", "DD-PBE0": {"overlap_of_the_atoms'_spins": 1.0, "shells_with_the_same_sign_of_a": "8 of 8", "same_strongest_shell": true, "mean_change_in_the_largest_principal_value_percent": 3}, "r²SCAN": {"overlap_of_the_atoms'_spins": 0.97, "shells_with_the_same_sign_of_a": "8 of 8", "same_strongest_shell": true, "mean_change_in_the_largest_principal_value_percent": 9}, "PBEsol": {"overlap_of_the_atoms'_spins": 0.93, "shells_with_the_same_sign_of_a": "8 of 8", "same_strongest_shell": true, "mean_change_in_the_largest_principal_value_percent": 20}}, "host_crystal": {"space_group": "Ia-3", "primitive_cell_Å": ["5.0785 5.0785 5.0785", "5.0785 -5.0785 -5.0785", "-5.0785 5.0785 -5.0785"], "supercell_matrix": [[-1, 1, 0], [-1, -1, -2], [-1, -2, -1]], "nearest_image_Å": 14.4}, "run_times": ["a rough start in PBEsol or PBEsol+U, an HSE06 relaxation, and the couplings in HSE06 and then in the three other methods, in VASP (161 atoms): 7,032 s on 32 vCPUs (Intel Xeon)."]}